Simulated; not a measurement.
{"formula": "Cu2InGaTe4", "space_group": "I-4", "property": "electronic permittivity and Born charges", "method": {"name": "HSE06 perturbation theory, with the ions held, on the structure from r²SCAN+rVV10", "program": "dft", "known_error": "In our tests of HSE06 on 19 crystals without moments, the electronic permittivity was typically 2% from the measured one, and at worst 35% too low."}, "notes": ["Those differ slightly, which adds to the error of any difference between the runs, and can by itself fail a check.", "The structure's stability wasn't tested in HSE06.", "The values leave out spin–orbit coupling.", "The remaining notes are on the crystal's structure and ground state.", "r²SCAN+rVV10 puts Cu's and Ag's filled d levels too high, so such a compound's gap is typically 0.6 to 1.1 eV too narrow, and can close.", "With spin–orbit coupling a gap in r²SCAN+rVV10 is usually too narrow, so it needn't be nearer the real one than the gap without."], "caution": "Some of these results are doubtful; see the notes after them.", "values": {"electronic_permittivity": null, "refractive_index": null, "principal_refractive_indices": null, "birefringence": null, "reflectance_below_the_gap": null, "electronic_polarisability_Å3_per_formula_unit": null, "electronic_permittivity_tensor": null, "born_charges_e": null}, "structure": {"cell": {"a": 6.096, "c": 12.202}, "sites": [["Cu", "2a", 0, 0, 0], ["Cu", "2c", 0, 0.5, 0.25], ["In", "2b", 0, 0, 0.5], ["Ga", "2d", 0, 0.5, 0.75], ["Te", "8g", 0.2273, 0.2377, 0.1299]], "relaxed_in": "r²SCAN+rVV10", "starting_structure": "a calculated one from the Materials Project"}, "ground_state": {"method": "r²SCAN+rVV10", "program": "dft", "energy_above_hull_meV_per_atom": 4, "magnetic_order": "none"}, "notes_on_the_results": {"notes": ["The field's first k-mesh was too coarse, so HSE06's response is from a finer one.", "The numbers that follow are only as calculated, and are too unsure to count as results. The response to a field didn't converge with the k-points of our usual mesh, nor with those of a finer one.", "Electronic permittivity ε∞, with the ions held: 9.34 in the plane of a and b and 9.24 along c, with a mean of 9.31. Well below the gap and above the vibrations, the mean gives a refractive index of 3.051, and the birefringence is 0.017, with the lower index for a field along c.", "Born charges in e, as means over directions: Cu1 +0.79, Cu2 +0.81, In +2.75, Ga +2.58, Te −1.73 (principal values −2.33, −1.51 and −1.37).", "Where the gap without exact exchange is narrow or closed, as it is here, HSE06's electronic permittivity can be far off."]}, "run_times": {"this_property": ["HSE06 single point (8 atoms, 32 k-points): 22 s on 16 vCPUs (AMD EPYC).", "HSE06 DFPT permittivity and Born charges with their ground state (8 atoms, 32 k-points): 11 min on 16 vCPUs (AMD EPYC).", "HSE06 DFPT permittivity and Born charges with their ground state (8 atoms, 128 k-points): 28 min on 32 vCPUs (AMD EPYC).", "r²SCAN DFPT permittivity and Born charges with their ground state (8 atoms, 32 k-points): 2.7 min on 4 vCPUs (AMD EPYC).", "r²SCAN DFPT permittivity and Born charges with their ground state (8 atoms, 128 k-points): 3.2 min on 16 vCPUs (AMD EPYC).", "r²SCAN DFPT permittivity and Born charges with their ground state (8 atoms, 200 k-points, further k-points of its own for the field's response): 10 s on one H100 GPU.", "Together these used 19 vCPU-hours and 10 s of an H100."]}}